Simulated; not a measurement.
{"formula": "Ag2TeS3", "space_group": "Cc", "property": "surface energy and band edges", "of": {"face": "(0 2 1)", "terminations": ["0.5 Ag (out of 2 Ag), with S at 0.60 Å beneath it as cut", "1.5 Ag (out of 2 Ag), with S at 0.72 Å beneath it as cut"]}, "method": {"name": "r²SCAN on a slab", "program": "dft"}, "notes": ["The cut shares one plane's atoms unevenly between the two sides, and a face that ends in a whole plane can have very different values.", "The cut breaks 9.5 Ag–S (2.51 to 2.80 Å) bonds per nm², for the two new faces together.", "The slab's two sides differ, so its energy and stress are their means, and any pair of numbers is in the order of the terminations.", "The slab is bare and stoichiometric. A learned potential (PET-OMat) chose its cut.", "The values leave out spin–orbit coupling.", "The remaining notes are on the crystal's structure and ground state.", "r²SCAN puts Cu's and Ag's filled d levels too high, so such a compound's gap is typically 0.6 to 1.1 eV too narrow, and can close."], "caution": "Some of these results are doubtful; see the notes after them.", "values": {"mean_surface_energy_J_per_m2": null, "ionisation_energy_eV": null, "electron_affinity_eV": null}, "structure": {"cell": {"a": 6.832, "b": 11.562, "c": 7.987, "beta": 115.79}, "sites": [["Ag", "4a", 0, 0.0499, 0], ["Ag", "4a", 0.004, 0.2808, 0.455], ["Te", "4a", 0.0149, 0.3954, 0.9857], ["S", "4a", 0.2308, 0.2287, 0.1007], ["S", "4a", 0.2598, 0.4601, 0.6801], ["S", "4a", 0.281, 0.128, 0.6375]], "relaxed_in": "r²SCAN", "starting_structure": "a measured one from the Crystallography Open Database", "slab": {"atoms": 120, "thickness_A": 22.5, "surface_cell": {"a": 9.23, "b": 13.66, "gamma": 89.6}}}, "ground_state": {"method": "r²SCAN", "program": "dft", "energy_above_hull_meV_per_atom": 0, "magnetic_order": "none"}, "notes_on_the_results": {"notes": ["As cut, the slab has an electric field inside, from a polar cut or from charge that passes between its sides, and it wasn't relaxed. Another termination of this face needn't have one. Such a field tilts a slab's levels, and makes its energy depend on its thickness. So its figures are unreliable, and none is given as a value."], "on_the_method": {"known_error": "None applies, since it gives no value."}}, "run_times": {"this_property": ["The learned potential PET-OMat, first guess at the structure, which DFT may not use (12 atoms): 14 s on 4 vCPUs (AMD EPYC).", "The learned potential PET-OMat, screening and relaxations of candidate slabs, 5 runs (at most 128 atoms): from 69 s (1 face) to 4.9 min (14 faces) on 16 vCPUs (AMD EPYC), summing to 13 min.", "r²SCAN relaxation in a fixed cell, 4 runs (9 k-points, cell with vacuum): from 24 s (24 atoms, 7 steps) to 33 s (36 atoms, 7 steps) on 16 vCPUs (AMD EPYC), summing to 2.0 min.", "r²SCAN single point, 9 runs: from 16 s (12 atoms, 54 k-points) to 36 s (24 atoms, 9 k-points, cell with vacuum) on 4 vCPUs (AMD EPYC), summing to 3.6 min.", "r²SCAN single point, 19 runs: from 12 s (24 atoms, 24 k-points) to 8.3 min (120 atoms, 24 k-points, cell with vacuum) on 16 vCPUs (AMD EPYC), summing to 35 min.", "r²SCAN single point with band energies, 2 runs (36 atoms, 9 k-points, bands at 20 k-points, cell with vacuum): 40 to 42 s each on 16 vCPUs (AMD EPYC).", "r²SCAN single point with band energies, 2 runs (12 atoms, bands at 1 k-point): 11 s (3×3×3 k-mesh) and 14 s (36 k-points) on 4 vCPUs (AMD EPYC).", "HSE06 single point with band energies (12 atoms, 36 k-points, bands at 3 k-points): 38 s on 16 vCPUs (AMD EPYC).", "HSE06 single point, 2 runs (24 atoms, 4 k-points, cell with vacuum): 29 to 32 s each on 16 vCPUs (AMD EPYC).", "Together these used 14 vCPU-hours.", "These runs were for 10 cuts of its faces together."]}}